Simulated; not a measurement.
{"formula": "Fr3MnO4", "space_group": "Imm2", "property": "orbital make-up of the electronic states", "method": {"name": "r²SCAN+U+rVV10 (U = 1.7 eV on Mn), with Löwdin's projections of the states", "program": "our DFT code", "known_error": "In our tests on eleven compounds of Cr to Ni, VASP's U, which acts on other orbitals than our DFT code's, gave the d states 1 to 9 points more of the valence edge, in one made the lowest empty state another band's, and moved the d states' centre up by up to 0.4 eV and the anion's p down by up to 0.6 in the five where those were compared, while another choice of orbitals often changes a share by 10 to 60% of itself."}, "notes": ["Our DFT code projects the states on free atoms' orbitals, made orthogonal by Löwdin's method, and our own script averages over energy, so counts and shares are approximate.", "A shell's centre is the mean energy of the middle 80% of its filled states, over all its element's atoms, and its marks are the means around their 10% and 90% points. Its count includes its share of the bonds, so a formally empty shell has one too.", "What a shell has below the lowest energy that is counted, as in the 2s bands of N, O and F, is left out, so its count can be short.", "Energies are from the valence-band top, and states are counted down to −12 eV. A shell may have gaps between its marks, so its centre is a mean and needn't be a level. Weight in a distant band can pull a mark far out, and the centre too.", "The U lowers the filled states of the shell that it acts on and raises the empty ones, so these figures depend on its size.", "The shares of the highest filled and the lowest empty state are means over any states that are degenerate with them. Those within 0.3 eV can differ, since a flatter band nearby can outweigh that state.", "The rest of the states lies in shells that aren't named, such as most elements' outer s, or in no orbital, as between the atoms. Most metals' empty p shells aren't projected on, so their neighbours' counts and shares take in part of that weight.", "The values leave out spin–orbit coupling.", "The remaining notes are on the crystal's structure and ground state.", "Nearly all the compounds of Fr from which the hull is built are copies of like elements' compounds, so a missing competing phase is likelier than usual.", "In our tests on oxides, the gap in r²SCAN with a U missed measured ones by 0.5 eV on average, and was about as often too wide as too narrow.", "r²SCAN+U+rVV10 can choose the wrong magnetic order, or give one to a crystal that really has none."], "caution": "The crystal's structure or ground state is in some doubt; see the notes after the results.", "structure": {"cell": {"a": 6.367, "b": 8.905, "c": 6.802}, "sites": [["Fr", "2a", 0, 0, 0], ["Fr", "4d", 0, 0.2413, 0.4886], ["Mn", "2b", 0, 0.5, 0.0374], ["O", "4c", 0.2844, 0, 0.6846], ["O", "4d", 0, 0.3419, 0.8988]], "relaxed_in": "r²SCAN+U+rVV10 (U = 1.7 eV on Mn)", "starting_structure": "a guess, made by putting other elements into another crystal's structure, with its cell estimated from like compounds, by learned potentials and a fit to DFT's volumes"}, "values": {"filled_shells": {"Mn 3d": {"electrons_per_atom": 4.8, "centre_eV": -4.09, "lower_mark_eV": -5.4, "upper_mark_eV": -0.9}, "O 2p": {"electrons_per_atom": 5.0, "centre_eV": -2.62, "lower_mark_eV": -4.8, "upper_mark_eV": -1.0}}, "shares_within_0.3_eV_of_the_valence_band_top_percent": {"O 2p": 62, "Mn 3d": 32, "the rest": 6}, "shares_within_0.3_eV_of_the_conduction_band_bottom_percent": {"Mn 3d": 48, "O 2p": 40, "the rest": 12}, "shares_of_the_highest_filled_state_percent": {"O 2p": 64, "Mn 3d": 31, "the rest": 5}, "shares_of_the_lowest_empty_state_percent": {"Mn 3d": 49, "O 2p": 38, "the rest": 13}}, "ground_state": {"method": "r²SCAN+U+rVV10", "program": "our DFT code", "energy_above_hull_meV_per_atom": 0, "magnetic_order": "antiferromagnetic", "kind_of_order_is_decided_in_this_method": false}, "notes_on_the_results": {"notes": ["The remaining notes are on the crystal's structure and ground state.", "An estimate puts this formula's other structure higher. It rests on a stored DFT result in our DFT code's r²SCAN+U, shifted by a fit to the scale of our DFT code's r²SCAN+U+rVV10. Only the shift depends on a structure that a learned potential relaxed.", "The magnetic order is undecided, since the lowest states are too close to rank with confidence.", "The gap depends on the order: in r²SCAN+U+rVV10 and on the same k-points, another state, with a net moment of 2.0 μB per formula unit, has a gap that is 0.16 eV narrower.", "The electrons with a U may settle in several states, and this is the lowest that a search found in this cell."]}, "run_times": {"this_property": ["Our DFT code, r²SCAN+U+rVV10 single point with density of states (16 atoms, 48 k-points, 486-point k-mesh for the density of states, spin-polarised): 2.9 min on 16 vCPUs (Intel Xeon)."]}}